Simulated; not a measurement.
{"formula": "CaZrSb", "space_group": "P4/nmm", "property": "orbital make-up of the electronic states", "method": {"name": "r²SCAN+rVV10, with Löwdin's projections of the states", "program": "our DFT code", "known_error": "In our tests on 61 crystals, our DFT code and VASP agreed within 0.05 eV on a centre and 1 point on a share nine times in ten, but another choice of orbitals often changes a share by 10 to 60% of itself, and typically moves a centre by 0.1 eV, or by 0.3 for an early metal's d and 0.7 for a metal's p."}, "notes": ["Our DFT code projects the states on free atoms' orbitals, made orthogonal by Löwdin's method, and our own script averages over energy, so counts and shares are approximate.", "A shell's centre is the mean energy of the middle 80% of its filled states, over all its element's atoms, and its marks are the means around their 10% and 90% points. Its count includes its share of the bonds, so a formally empty shell has one too.", "Energies are from the Fermi level, and states are counted down to −17 eV. A shell may have gaps between its marks, so its centre is a mean and needn't be a level. Weight in a distant band can pull a mark far out, and the centre too.", "Densities of states are of both spins, and are converged to about 5%, except beside narrow peaks and in dips. Those at the Fermi level are averaged over about 0.1 eV, so beside a steep edge they take in its tail.", "The rest of the states lies in shells that aren't named, such as most elements' outer s, or in no orbital, as between the atoms. Most metals' empty p shells aren't projected on, so their neighbours' counts and shares take in part of that weight.", "The empty d shell of Ca is projected on for the shares, and not for the counts.", "The d shell of Ca is wide enough to take in part of the neighbours' states, so its weight at the Fermi level can be too high.", "These states are calculated without spin–orbit coupling, which would split Sb 5p."], "structure": {"origin_choice": 2, "cell": {"a": 4.379, "c": 8.279}, "sites": [["Ca", "2c", 0.25, 0.25, 0.3446], ["Zr", "2a", 0.75, 0.25, 0], ["Sb", "2c", 0.25, 0.25, 0.7418]], "relaxed_in": "r²SCAN+rVV10", "starting_structure": "a calculated one from the Open Quantum Materials Database"}, "values": {"filled_shells": {"Zr 4d": {"electrons_per_atom": 3.3, "centre_eV": -1.31, "lower_mark_eV": -4.2, "upper_mark_eV": -0.3}, "Sb 5s": {"electrons_per_atom": 1.6, "centre_eV": -9.74, "lower_mark_eV": -10.1, "upper_mark_eV": -8.4}, "Sb 5p": {"electrons_per_atom": 4.4, "centre_eV": -2.97, "lower_mark_eV": -4.2, "upper_mark_eV": -1.6}}, "states_at_the_fermi_level_per_eV_per_atom": 0.27, "mean_states_per_eV_per_atom_in_ranges_from_the_fermi_level": {"−1.5 to 0 eV": 0.68, "−0.3 to 0 eV": 0.41, "0 to 0.3 eV": 0.24, "0 to 1.5 eV": 0.61}, "shares_at_the_fermi_level_percent": {"Zr 4d": 80, "Ca 3d": 9, "Sb 5p": 3, "the rest": 8}, "states_at_the_fermi_level_per_eV_per_atom_of_its_element": {"Ca 3d": 0.073, "Zr 4d": 0.64, "Sb 5s": 0.002, "Sb 5p": 0.026}}, "ground_state": {"method": "r²SCAN+rVV10", "program": "our DFT code", "energy_above_hull_meV_per_atom": 21, "magnetic_order": "none"}, "notes_on_the_results": {"notes": ["Within 1.5 eV of the Fermi level the density of states, per eV and atom and averaged over about 0.1 eV, is highest (1.68) at −0.65 eV. It stays above half of that from −0.88 to −0.38 eV. Within 1.5 eV of the Fermi level it is lowest (0.058) at −1.30 eV."]}, "run_times": {"this_property": ["Our DFT code, r²SCAN+rVV10 single point with density of states, 6 runs (6 atoms, 1,800-point k-mesh for the density of states, spin-polarised): from 21 s (320 k-points) to 45 s (1,008 k-points) on 16 vCPUs (AMD EPYC), summing to 3.5 min.", "Of these, the runs added for the analysis of the shells (methods run: r²SCAN+rVV10) used 27 vCPU-minutes.", "Of these, the runs added for the analysis of the Fermi level (methods run: r²SCAN+rVV10) used 28 vCPU-minutes.", "A calculation may also rest on runs that weren't added for it."]}}